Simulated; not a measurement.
{"formula": "C15H26Br2N2Zn", "space_group": "P1", "property": "orbital make-up of the electronic states", "method": {"name": "r²SCAN+rVV10, with Löwdin's projections of the states", "program": "our DFT code", "known_error": "In our tests on 61 crystals, our DFT code and VASP agreed within 0.05 eV on a centre and 1 point on a share nine times in ten, but another choice of orbitals often changes a share by 10 to 60% of itself, and typically moves a centre by 0.1 eV, or by 0.3 for an early metal's d and 0.7 for a metal's p."}, "notes": ["Our DFT code projects the states on free atoms' orbitals, made orthogonal by Löwdin's method, and our own script averages over energy, so counts and shares are approximate.", "A shell's centre is the mean energy of the middle 80% of its filled states, over all its element's atoms, and its marks are the means around their 10% and 90% points. Its count includes its share of the bonds, so a formally empty shell has one too.", "What a shell has below the lowest energy that is counted, as in the 2s bands of N, O and F, is left out, so its count can be short.", "In our tests against measurement (in arXiv:1505.05245 and arXiv:2007.11150), r²SCAN put the d states of Zn and Cd 1.6 to 3.2 eV too high.", "Energies are from the valence-band top, and states are counted down to −12 eV, or −17 for Zn 3d. A shell may have gaps between its marks, so its centre is a mean and needn't be a level. Weight in a distant band can pull a mark far out, and the centre too.", "The shares of the highest filled and the lowest empty state are means over any states that are degenerate with them. Those within 0.3 eV can differ, since a flatter band nearby can outweigh that state.", "These states are calculated without spin–orbit coupling, which would split Br 4p.", "The remaining notes are on the crystal's structure and ground state.", "In a crystal of molecules, the gap in r²SCAN+rVV10 was typically 35 to 45% narrower than by G₀W₀ in our tests."], "caution": "Some of these results are doubtful; see the notes after them.", "values": {"filled_shells": {"N 2p": {"electrons_per_atom": 3.5, "centre_eV": -4.7, "lower_mark_eV": -9.7, "upper_mark_eV": -0.4}, "H 1s": {"electrons_per_atom": 0.7, "centre_eV": -4.81, "lower_mark_eV": -9.7, "upper_mark_eV": -2.0}, "Zn 3d": {"electrons_per_atom": 10.0, "centre_eV": -5.16, "lower_mark_eV": -5.7, "upper_mark_eV": -4.1}, "C 2p": {"electrons_per_atom": 3.0, "centre_eV": -4.63, "lower_mark_eV": -8.8, "upper_mark_eV": -2.0}, "Br 4p": {"electrons_per_atom": 5.7, "centre_eV": -1.01, "lower_mark_eV": -2.9, "upper_mark_eV": -0.4}}, "shares_within_0.3_eV_of_the_valence_band_top_percent": {"N 2p": 35, "Br 4p": 27, "C 2p": 16, "H 1s": 11, "Zn 3d": 5, "the rest": 5}, "shares_within_0.3_eV_of_the_conduction_band_bottom_percent": {"H 1s": 29, "C 2p": 10, "Br 4p": 5, "N 2p": 2, "the rest": 55}, "shares_of_the_highest_filled_state_percent": {"N 2p": 35, "Br 4p": 28, "C 2p": 16, "H 1s": 11, "Zn 3d": 5, "the rest": 5}, "shares_of_the_lowest_empty_state_percent": {"H 1s": 34, "C 2p": 11, "Br 4p": 3, "N 2p": 2, "the rest": 51}}, "structure": {"cell": {"a": 7.313, "b": 7.52, "c": 8.991, "alpha": 97.41, "beta": 112.58, "gamma": 110.78}, "sites": [["N", "1a", -0.006, 0.0045, -0.0025], ["N", "1a", 0.1355, 0.7966, 0.8013], ["H", "1a", 0.0083, 0.2865, 0.0056], ["H", "1a", 0.0438, 0.5039, 0.814], ["H", "1a", 0.0384, 0.6211, 0.397], ["H", "1a", 0.1289, 0.7241, 0.2295], ["H", "1a", 0.1199, 0.9841, 0.3306], ["H", "1a", 0.1469, 0.3075, 0.4578], ["H", "1a", 0.2197, 0.6077, 0.1092], ["H", "1a", 0.2532, 0.4172, 0.3289], ["H", "1a", 0.2639, 0.6438, 0.688], ["H", "1a", 0.3172, 0.8874, 0.67], ["H", "1a", 0.3239, 0.2097, 0.1309], ["H", "1a", 0.3913, 0.166, 0.4119], ["H", "1a", 0.4211, 0.7851, 0.9721], ["H", "1a", 0.45, 0.0274, 0.9613], ["H", "1a", 0.4675, 0.9718, 0.2313], ["H", "1a", 0.6483, 0.3782, 0.641], ["H", "1a", 0.6573, 0.4203, 0.3661], ["H", "1a", 0.6771, 0.614, 0.6173], ["H", "1a", 0.6864, 0.7573, 0.8555], ["H", "1a", 0.7396, 0.0915, 0.9148], ["H", "1a", 0.796, 0.7914, 0.0748], ["H", "1a", 0.7977, 0.0718, 0.2068], ["H", "1a", 0.8087, 0.5035, 0.9462], ["H", "1a", 0.8583, 0.3529, 0.4925], ["H", "1a", 0.8465, 0.3138, 0.1943], ["H", "1a", 0.9275, 0.7701, 0.4629], ["Zn", "1a", 0.0258, 0.014, 0.7778], ["C", "1a", 0.1502, 0.7139, 0.1157], ["C", "1a", 0.1426, 0.2767, 0.3341], ["C", "1a", 0.1915, 0.7491, 0.6635], ["C", "1a", 0.2188, 0.0706, 0.1416], ["C", "1a", 0.2233, 0.1184, 0.3139], ["C", "1a", 0.3058, 0.9159, 0.121], ["C", "1a", 0.342, 0.8859, 0.9651], ["C", "1a", 0.7593, 0.5162, 0.6344], ["C", "1a", 0.8072, 0.4733, 0.4863], ["C", "1a", 0.8385, 0.7972, 0.9705], ["C", "1a", 0.9052, 0.1502, 0.0204], ["C", "1a", 0.9094, 0.2019, 0.1913], ["C", "1a", 0.9323, 0.6464, 0.957], ["C", "1a", 0.9695, 0.6091, 0.8016], ["C", "1a", 0.9886, 0.6588, 0.492], ["Br", "1a", 0.334, 0.3133, 0.8303], ["Br", "1a", 0.6869, 0.968, 0.5618]], "relaxed_in": "r²SCAN+rVV10", "starting_structure": "a measured one from the Crystallography Open Database"}, "ground_state": {"method": "r²SCAN+rVV10", "program": "our DFT code", "energy_above_hull_meV_per_atom": 91, "magnetic_order": "none"}, "notes_on_the_results": {"notes": ["The rest of the states lies in shells that aren't named, such as most elements' outer s, or in no orbital, as between the atoms. At the conduction-band bottom it is so large that the named shells are a poor description. Most metals' empty p shells aren't projected on, so their neighbours' counts and shares take in part of that weight.", "The remaining notes are on the crystal's structure and ground state.", "Its volume ends 6% smaller than in the measured structure from which it began. The calculation leaves out thermal and zero-point expansion."]}, "run_times": {"this_property": ["Our DFT code, r²SCAN+rVV10 single point with density of states (46 atoms, 4×4×4 k-mesh, 567-point k-mesh for the density of states): 2.7 min on 16 vCPUs (AMD EPYC)."]}}